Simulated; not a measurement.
{"material": "ZnO with Ca on 8.33% of the cation sites, stress-free", "series": ["ZnO with 4 X on cation sites, in a cell of 48 formula units, stress-free: the element X changes", "ZnO with n Ca on cation sites, in a cell of 48 formula units, stress-free: the number n changes", "Wurtzites with 4 Ca on cation sites, in a cell of 48 formula units, stress-free: the host changes"], "method": "Plane-wave PAW DFT in our DFT code, with static nuclei, in a neutral periodic cell of 48 formula units, Zn44Ca4O48. Structures were searched with the learned potential PET-MAD, which also proposed the steps, and relaxed on r²SCAN+rVV10's forces at the k-point (¼, ¼, ¼). Values in r²SCAN, PBEsol and LDA are each relaxed again in that functional, on its own lattice, and HSE06's are single points on the r²SCAN+rVV10 structures. Energies, gaps and charges are taken on four k-points that include Γ, after a search for lower electronic states, which also tries spin in the main method, and in the others if the gap is narrow. A gap is between the last filled and the first empty level there, a defect's included. The smooth cutoff is centred at 570 eV, or 510 eV in HSE06. The cell's size and c/a are free, and it keeps its hexagonal or cubic shape. The cations are in one fixed quasi-random arrangement. Coordinations are Hoppe's effective ones, with their weighted bond lengths. The layered structure is the wurtzite's own cell, relaxed with each column's mean buckling held at zero, so it needn't be a minimum. Rock salt and zinc blende have a quasi-random arrangement of their own. Two cells' levels are lined up by the mean electrostatic potential at their O atoms. There is no vibrational, surface or interface energy.", "known_errors": ["The checks against measurements give mean differences, for r²SCAN+rVV10 unless another method is named. Our marks were set beforehand. A value's is in brackets, and changes between compositions or stresses have to be within 50% of their size, with 80% going the right way.", "The lattice constant a, against AlScN and GaScN films: 0.8% off on 13 values (mark 1%); the changes are 31% off; 9 of 9 go the right way. This met our marks.", "The ratio c/a, against AlScN, AlBN, GaScN and ZnMgO films: 0.9% off on 20 values (mark 1.5%); the changes are 33% off; 12 of 12 go the right way. This met our marks.", "The HSE06 gap, against AlScN, AlBN, AlYN and ZnMgO films: 12% off on 13 values (mark 10%); the changes are 39% off; 7 of 8 go the right way. This missed our marks.", "The dopant's share past which rock salt is lower than wurtzite, against where it first appears in films: 33% off on 4 values (mark 25%). This missed our marks. It's 49% against 35 to 40% in AlScN, 37% against 58% in ZnMgO, and 19% against 30% in AlCrN.", "Other dopants weren't checked, nor the effects of vacancies or strain.", "VASP's r²SCAN+rVV10 differs by 1% on 7 energies (of 339 meV per formula unit on average).", "In undoped crystals, on 33 energies (of 350 meV per formula unit on average), the differences from the RPA are 3% for r²SCAN+rVV10, 5% for r²SCAN, 9% for PBEsol, 6% for LDA and 4% for HSE06.", "A doped cell's stress-free phases are searched twice, the second time harder. So a lower form may remain.", "Another quasi-random arrangement of the dopants changed 36 energies between phases by 5% on average, and 27 meV per formula unit at most."], "energy_over_the_wurtzite_phase_meV_per_formula_unit": {"layered hexagonal (held flat)": {"r²SCAN+rVV10": 92.1, "r²SCAN": 103.1, "PBEsol": 104.4, "LDA": 104.5, "HSE06": 115.6, "methods_agree_on_the_sign": "yes"}, "rock salt": {"r²SCAN+rVV10": 110.5, "r²SCAN": 164.1, "PBEsol": 178.1, "LDA": 164.5, "HSE06": 222.4, "methods_agree_on_the_sign": "yes"}, "zinc blende": {"r²SCAN+rVV10": 23.8, "r²SCAN": 24.2, "PBEsol": 19.8, "LDA": 19.1, "HSE06": 28.9, "methods_agree_on_the_sign": "yes"}}, "lowest_of_these": {"r²SCAN+rVV10": "wurtzite", "r²SCAN": "wurtzite", "PBEsol": "wurtzite", "LDA": "wurtzite", "HSE06": "wurtzite"}, "changes": {"from": "ZnO, stress-free", "the layered hexagonal (held flat) phase's energy over the wurtzite phase's, in meV per formula unit": {"r²SCAN+rVV10": -15.5, "r²SCAN": -15.7, "PBEsol": -17.3, "LDA": -19.9, "HSE06": -15.6, "methods_agree_on_the_sign": "yes"}, "the rock salt phase's energy over the wurtzite phase's, in meV per formula unit": {"r²SCAN+rVV10": -41.2, "r²SCAN": -41.8, "PBEsol": -46.1, "LDA": -52.2, "HSE06": -41.0, "methods_agree_on_the_sign": "yes"}, "the zinc blende phase's energy over the wurtzite phase's, in meV per formula unit": {"r²SCAN+rVV10": 6.4, "r²SCAN": 6.2, "PBEsol": 5.8, "LDA": 5.9, "HSE06": 6.0, "methods_agree_on_the_sign": "yes"}, "the wurtzite phase's gap, in eV": {"r²SCAN+rVV10": 0.24, "r²SCAN": 0.24, "PBEsol": 0.26, "LDA": 0.25, "HSE06": 0.22, "methods_agree_on_the_sign": "yes"}, "the wurtzite phase's last filled and first empty levels, in eV": {"HSE06": [-0.23, -0.01]}}, "phases": {"wurtzite": {"search": "PET-MAD relaxed 51 starts, of which 51 kept this phase, and r²SCAN+rVV10 refined 2.", "r²SCAN+rVV10": {"a_A": 3.271, "c_A": 5.207, "c_over_a": 1.592, "mean_u": 0.3834, "least_and_most_buckling_of_a_column_A": [0.47, 0.65], "volume_per_cation_site_A3": 24.13, "by_element": {"Zn": {"coordination": 4.0, "bond_A": 1.971, "bader_charge_e": 1.28}, "Ca": {"coordination": 4.0, "bond_A": 2.199, "bader_charge_e": 1.54}, "O": {"coordination": 3.9, "bond_A": 1.979, "bader_charge_e": -1.3}}}, "r²SCAN": {"a_A": 3.281, "c_A": 5.224}, "PBEsol": {"a_A": 3.272, "c_A": 5.229}, "LDA": {"a_A": 3.231, "c_A": 5.165}, "gap_eV": {"r²SCAN+rVV10": 1.45, "r²SCAN": 1.5, "PBEsol": 0.98, "LDA": 1.06, "HSE06": 2.79}}, "layered hexagonal (held flat)": {"r²SCAN+rVV10": {"a_A": 3.454, "c_A": 4.475, "c_over_a": 1.295, "mean_u": 0.5, "least_and_most_buckling_of_a_column_A": [0.0, 0.0], "volume_per_cation_site_A3": 23.12, "by_element": {"Zn": {"coordination": 4.4, "bond_A": 2.028, "bader_charge_e": 1.3}, "Ca": {"coordination": 4.9, "bond_A": 2.225, "bader_charge_e": 1.52}, "O": {"coordination": 4.4, "bond_A": 2.039, "bader_charge_e": -1.32}}}, "r²SCAN": {"a_A": 3.46, "c_A": 4.502}, "PBEsol": {"a_A": 3.452, "c_A": 4.507}, "LDA": {"a_A": 3.414, "c_A": 4.437}, "gap_eV": {"r²SCAN+rVV10": 1.55, "r²SCAN": 1.6, "PBEsol": 1.07, "LDA": 1.17, "HSE06": 2.83}, "last_filled_and_first_empty_levels'_shifts_from_the_wurtzite_phase_eV": {"HSE06": [0.01, 0.05]}}, "rock salt": {"search": "PET-MAD relaxed 51 starts, of which 51 kept this phase, and r²SCAN+rVV10 refined 2.", "r²SCAN+rVV10": {"a_A": 4.299, "volume_per_cation_site_A3": 19.86, "by_element": {"Zn": {"coordination": 5.9, "bond_A": 2.134, "bader_charge_e": 1.33}, "Ca": {"coordination": 6.0, "bond_A": 2.269, "bader_charge_e": 1.52}, "O": {"coordination": 5.9, "bond_A": 2.142, "bader_charge_e": -1.34}}}, "r²SCAN": {"a_A": 4.312}, "PBEsol": {"a_A": 4.307}, "LDA": {"a_A": 4.254}, "gap_eV": {"r²SCAN+rVV10": 1.8, "r²SCAN": 1.79, "PBEsol": 1.11, "LDA": 1.32, "HSE06": 3.0}, "last_filled_and_first_empty_levels'_shifts_from_the_wurtzite_phase_eV": {"HSE06": [0.07, 0.28]}}, "zinc blende": {"search": "PET-MAD relaxed 51 starts, of which 51 kept this phase, and r²SCAN+rVV10 refined 2.", "r²SCAN+rVV10": {"a_A": 4.586, "volume_per_cation_site_A3": 24.12, "by_element": {"Zn": {"coordination": 4.0, "bond_A": 1.97, "bader_charge_e": 1.27}, "Ca": {"coordination": 4.0, "bond_A": 2.195, "bader_charge_e": 1.53}, "O": {"coordination": 3.9, "bond_A": 1.979, "bader_charge_e": -1.29}}}, "r²SCAN": {"a_A": 4.601}, "PBEsol": {"a_A": 4.594}, "LDA": {"a_A": 4.536}, "gap_eV": {"r²SCAN+rVV10": 1.34, "r²SCAN": 1.38, "PBEsol": 0.87, "LDA": 0.96, "HSE06": 2.65}, "last_filled_and_first_empty_levels'_shifts_from_the_wurtzite_phase_eV": {"HSE06": [0.04, -0.1]}}}, "r²SCAN+rVV10_structure_of_the_wurtzite_phase": {"cell_A": [[9.814, 0.0, 0.0], [0.0, 11.332, 0.0], [0.0, 0.0, 10.415]], "fractional_positions": {"Zn": "0.9993 0.0027 0.9990; 0.1655 0.2502 0.9966; 0.0023 0.1678 0.2525; 0.1579 0.4150 0.2448; 0.9936 0.9996 0.5013; 0.1601 0.2517 0.5032; 0.0000 0.1678 0.7489; 0.1648 0.4185 0.7550; 0.9984 0.5008 0.9988; 0.1649 0.7489 0.9978; 0.0025 0.6670 0.2511; 0.1597 0.9151 0.2437; 0.9924 0.4985 0.5024; 0.1582 0.7531 0.5010; 0.0008 0.6647 0.7484; 0.1630 0.9163 0.7563; 0.3324 0.0001 0.0051; 0.5009 0.2465 0.0049; 0.3289 0.1723 0.2473; 0.5065 0.4083 0.2507; 0.5060 0.2448 0.4965; 0.3306 0.1604 0.7541; 0.3317 0.5018 0.0150; 0.4964 0.7518 0.9916; 0.3297 0.6780 0.2481; 0.5022 0.9206 0.2442; 0.5055 0.7533 0.5088; 0.3278 0.6689 0.7514; 0.5005 0.9177 0.7543; 0.6686 0.0008 0.9989; 0.8339 0.2486 0.0006; 0.6706 0.1641 0.2500; 0.8370 0.4107 0.2507; 0.6738 0.9974 0.5005; 0.8330 0.2484 0.5001; 0.6691 0.1597 0.7495; 0.8388 0.4141 0.7518; 0.6691 0.4966 0.0012; 0.8389 0.7532 0.9963; 0.8389 0.9214 0.2495; 0.6763 0.4995 0.5054; 0.8352 0.7502 0.5051; 0.6718 0.6700 0.7541; 0.8365 0.9177 0.7503", "Ca": "0.3326 0.9989 0.4902; 0.4987 0.4123 0.7505; 0.3279 0.5040 0.4766; 0.6668 0.6699 0.2458", "O": "0.0006 0.0059 0.1875; 0.1639 0.2513 0.1859; 0.9982 0.1641 0.4427; 0.1413 0.4083 0.4318; 0.0010 0.0019 0.6917; 0.1682 0.2510 0.6946; 0.9998 0.1678 0.9385; 0.1682 0.4186 0.9465; 0.9960 0.5023 0.1883; 0.1631 0.7501 0.1864; 0.9974 0.6631 0.4418; 0.1445 0.9112 0.4314; 0.0005 0.4991 0.6920; 0.1633 0.7530 0.6914; 0.0006 0.6653 0.9378; 0.1660 0.9169 0.9463; 0.3299 0.0029 0.1989; 0.5019 0.2435 0.1936; 0.3300 0.1868 0.4351; 0.5204 0.4093 0.4429; 0.3306 0.9947 0.7034; 0.4994 0.2273 0.6848; 0.3332 0.1664 0.9446; 0.4962 0.4159 0.9626; 0.3342 0.5018 0.2112; 0.4841 0.7609 0.1783; 0.3335 0.6947 0.4367; 0.5211 0.9099 0.4321; 0.3174 0.5082 0.6892; 0.5001 0.7495 0.6998; 0.3309 0.6638 0.9425; 0.4999 0.9204 0.9438; 0.6706 0.9998 0.1881; 0.8359 0.2463 0.1903; 0.6714 0.1615 0.4397; 0.8332 0.4123 0.4400; 0.6684 0.9946 0.6909; 0.8320 0.2485 0.6911; 0.6670 0.1674 0.9400; 0.8347 0.4143 0.9412; 0.6705 0.4842 0.1884; 0.8521 0.7607 0.1838; 0.6683 0.6656 0.4582; 0.8345 0.9127 0.4393; 0.6837 0.5072 0.6940; 0.8371 0.7524 0.6950; 0.6684 0.6665 0.9483; 0.8344 0.9192 0.9393"}}, "run_times": ["one phase's search with PET-MAD, and its r²SCAN+rVV10 relaxations in our DFT code, 2 runs (96 atoms): 113 to 169 s each on 4 vCPUs (AMD EPYC).", "one phase's search with PET-MAD, and its r²SCAN+rVV10 relaxations in our DFT code, 4 runs (96 atoms): 110 to 348 s each on 8 vCPUs (AMD EPYC, Intel Xeon).", "one route's r²SCAN+rVV10 relaxations and elastic bands in our DFT code, with starts and steps from PET-MAD (96 atoms): 796 s on 8 vCPUs (Intel Xeon).", "r²SCAN+rVV10 single points in our DFT code, with a search for lower electronic states and Bader charges (96 atoms): 717 s on 8 vCPUs (AMD EPYC).", "the phases, bands and saddle relaxed again in r²SCAN, in our DFT code, with steps from PET-MAD (96 atoms): 637 s on 8 vCPUs (Intel Xeon).", "r²SCAN single points in our DFT code, with a search for lower electronic states (96 atoms): 178 s on 8 vCPUs (AMD EPYC).", "the phases, bands and saddle relaxed again in PBEsol, in our DFT code, with steps from PET-MAD (96 atoms): 431 s on 8 vCPUs (AMD EPYC).", "PBEsol single points in our DFT code, with a search for lower electronic states (96 atoms): 178 s on 8 vCPUs (Intel Xeon).", "the phases, bands and saddle relaxed again in LDA, in our DFT code, with steps from PET-MAD (96 atoms): 1,421 s on 8 vCPUs (Intel Xeon).", "LDA single points in our DFT code, with a search for lower electronic states (96 atoms): 116 s on 8 vCPUs (AMD EPYC).", "HSE06 single points in our DFT code, with a search for lower electronic states (96 atoms): 40 s on one H100."]}